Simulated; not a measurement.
{"subject": "A step of wet etching: the Si–Si bond of Si(OH)₂–Si on an edge of a ten-atom cage cut from silicon and capped with H, as on a (100) face, attacked in water by water, helped by NH₃, with 3 further water molecules", "context": "The cluster is a free molecule that stands for one site of silicon, with no lattice to hold it. The etchant is met in ammonia and the SC-1 clean. Clusters and etchants are crossed systematically, so this needn't be a workable etch, and one step's rate isn't a film's etch rate.", "cluster_smiles": "O[Si:1]1(O)[SiH]2[SiH2][SiH]3[SiH2][SiH]([SiH2]2)[SiH2][SiH:2]1[SiH2]3", "etchant_smiles": "[OH2:3].N", "numbered_atoms": "1 is the centre, 2 leaves it, and 3 or an atom like it attacks. Protons on N, O, S and halogens are free to move, so the names are of the starting forms.", "total_charge": 0, "method": {"search": "A learned potential (OrbMol-v2), with a correction for the solvent that we fitted to DFT, searched at random for the complexes, intermediates and saddles, with protons passing directly or by way of the other molecules. It kept only paths on which the named etchant breaks the named bond, though a water may bind the centre too, and which leave the cluster's other bonds whole. So an attack by another of the molecules, on another bond or on a capping group may be faster. Most of that search ran on a quicker network that we taught to copy the potential, which then refined the lowest. All structures are closed shells, so no path by way of radicals, or of the solid's own electrons and holes, was searched.", "structures_and_vibrations": "B3LYP-D4 in PySCF, in a C-PCM continuum of water with SMD's radii (but at least 2 Å for metals), then converged the lowest candidates, followed each saddle downhill to both its ends by relaxations in short steps, and gave the vibrations, by differences of its forces. Its basis is def2-SVP on H to F, and def2-TZVP on heavier atoms without the main groups' f functions, with diffuse functions on N, chalcogens and halogens. Every structure, vibration and energy here is from DFT or beyond. ", "energies": "Final energies are single points by PySCF, in the def2-TZVPD basis with density fitting, in SMD's continuum of water at 25 °C, with SMD18's radii for Br and I and at least 2 Å for each metal. Elements past Kr have def2's scalar-relativistic core potentials, and there is no other relativity, no spin–orbit coupling and no counterpoise correction. The second continuum is C-PCM, with 1.2 times the van der Waals radii (1.32 Å for H, and at least 2.4 Å for metals) and no surface tensions. The values in a vacuum are on the same structures. There most ions with two or more negative charges don't bind their last electrons, which only the basis holds in.", "charges_and_bond_orders": "Charges, Wiberg's bond orders (both in intrinsic atomic orbitals) and frontier levels are ωB97M-V's in SMD. Atoms are numbered by their lines in that point's own structure, and angles are in degrees.", "free_energies": "A free energy adds to each method's energy the zero-point and thermal terms of a rigid rotor and harmonic oscillator, with Grimme's free-rotor entropy for soft modes, at 1 mol/L. Each state is the lowest arrangement that was found for it, with no symmetry number or entropy of conformers, so values are for one bond. Changes of conformer and of hydrogen bonds, the moves of protons away from an intermediate's centre or within the reactants' and products' complexes, and a metal's uptake of water are all taken to be fast.", "barriers_and_rates": "The barrier is the largest rise in free energy along the path, from the separate reactants, their complex, or any intermediate that is reached before that rise's top. B3LYP-D4, with estimated thermal terms, judges which minima off the path are so reached. But where such a minimum seemed deep enough to raise the barrier, and its way in lay within about 30 kJ/mol of that top, ωB97M-V at 25 °C settles it for all methods. Every method's barrier is along the path that is lowest by ωB97M-V, which needn't be its own lowest. Rates are Eyring's, with no tunnelling or recrossing. The continuum is that of pure water at 25 °C at every temperature, which is a rough stand-in for a hot or concentrated bath, and its own entropy is counted in the energy. Bringing molecules together costs a gas's entropy here, so a barrier from the separate reactants probably grows too fast with temperature, by roughly 15 kJ/mol in 100 K, and these rates give no reliable activation energy."}, "known_errors": "These calculations missed their check against measurements, in every method. On 31 measured rates of molecules in water, ωB97M-V's barriers are 13 kJ/mol (17%) off on average, which is over a hundredfold in rate. It orders 49 of 53 clearly different pairs of molecules' rates rightly, but its differences are about as far off as the measured ones are large. Against 19 etch rates of Si, Ge and their compounds, each taken as one site's barrier, it's 27 kJ/mol (30%) off, and orders only 16 of 21 clear pairs rightly, so it doesn't predict selectivities. Its 22 activation energies are 30 kJ/mol (51%) too low on average. No molecule tested an oxidation, fluoride's attack on Si, or any bond of Si or Ge but Si–O, and nothing tested HfO₂, ZrO₂, a low-k film or any III–V compound but AlN. For Si–Si and Si–H bonds, ωB97M-V's barriers are 4 kJ/mol (5%) off on average against five etch rates of silicon, in baths with no oxidant. Water's own path also runs in such a bath, so a barrier above water's doesn't mean that this etchant slows the step. In our own tests, three new searches in place of the one, with an earlier and less thorough way of following them up, moved 102 barriers by 4 kJ/mol (6%) on average, 13 of them by over 10, and by at most 26. Converging and vibrating the structures again in a triple-zeta basis on every atom moved 21 smaller cases' barriers by 1.2 kJ/mol (1.4%) on average, and by at most 4. The forces leave out the grid's response. Adding it, on a finer grid, moved 34 structures' free energies by 0.3 kJ/mol on average (0.4% of a typical barrier), and by at most 3.", "separate_reactants": {"about": "The zero of every level is the cluster alone at 1 mol/L, and the etchant together with its waters at 1 mol/L, each in the continuum.", "cluster": {"centre": "Si2", "centre's_charge": 1.12, "centre's_neighbours": [{"atoms": "Si2–Si11", "group": "SiH(Si)(Si), which leaves", "length_ang": 2.355, "bond_order": 0.9, "charge": -0.06}, {"atoms": "Si2–O1", "group": "OH", "length_ang": 1.664, "bond_order": 0.76, "charge": -0.9, "hydrogen_bonds_accepted": 0, "angle_from_the_leaving_atom": 111}, {"atoms": "Si2–O3", "group": "OH", "length_ang": 1.664, "bond_order": 0.76, "charge": -0.9, "hydrogen_bonds_accepted": 0, "angle_from_the_leaving_atom": 110}, {"atoms": "Si2–Si4", "group": "SiH(Si)(Si)", "length_ang": 2.343, "bond_order": 0.94, "charge": -0.01, "angle_from_the_leaving_atom": 112}], "highest_filled_eV": -8.979, "lowest_empty_eV": 0.361}, "etchant_with_its_waters": {"molecules": "NH₃ + 4 H₂O", "highest_filled_eV": -10.638, "imaginary_modes_counted_as_real_per_cm": ["34i"]}}, "mechanism": "associative: the centre takes a new group, and the bond breaks afterwards", "lowest_path_found": [{"point": "the reactants' complex", "molecules": "Si₁₀H₁₅O₂⁻ + NH₄⁺ + 4 H₂O", "free_energy_at_25_C_kJ_per_mol": {"ωB97M-V": 9.9, "PBE0-D3(BJ)": -2.3, "r²SCAN-D4": -4.2, "LC-ωPBE-D3(BJ)": 5.9, "ωB97M-V in C-PCM": 15.8}, "energy_without_thermal_terms_by_ωB97M-V_kJ_per_mol": -61.1, "centre": "Si2", "centre's_charge": 1.14, "centre's_neighbours": [{"atoms": "Si2–Si11", "group": "SiH(Si)(Si), which leaves", "length_ang": 2.371, "bond_order": 0.86, "charge": -0.07}, {"atoms": "Si2–O1", "group": "OH", "length_ang": 1.669, "bond_order": 0.74, "charge": -0.93, "hydrogen_bonds_accepted": 0, "angle_from_the_leaving_atom": 108}, {"atoms": "Si2–O3", "group": "O", "length_ang": 1.612, "bond_order": 0.9, "charge": -1.02, "hydrogen_bonds_accepted": 3, "angle_from_the_leaving_atom": 111}, {"atoms": "Si2–Si4", "group": "SiH(Si)(Si)", "length_ang": 2.361, "bond_order": 0.89, "charge": -0.05, "angle_from_the_leaving_atom": 109}]}, {"point": "saddle 1", "what": "Between the two ends of its descents, Si2–O16 forms and H42 moves from O16 to N14.", "unstable_mode_per_cm": "707i", "that_mode_mostly_changes": ["N14–H42", "O16–H42"], "free_energy_at_25_C_kJ_per_mol": {"ωB97M-V": 46.8, "PBE0-D3(BJ)": 42.6, "r²SCAN-D4": 36.6, "LC-ωPBE-D3(BJ)": 49.8, "ωB97M-V in C-PCM": 53.6}, "energy_without_thermal_terms_by_ωB97M-V_kJ_per_mol": -20.5, "centre": "Si2", "centre's_charge": 1.25, "centre's_neighbours": [{"atoms": "Si2–Si11", "group": "SiH(Si)(Si), which leaves", "length_ang": 2.38, "bond_order": 0.84, "charge": -0.08}, {"atoms": "Si2–O1", "group": "OH", "length_ang": 1.69, "bond_order": 0.7, "charge": -0.9, "hydrogen_bonds_accepted": 0, "angle_from_the_leaving_atom": 118}, {"atoms": "Si2–O3", "group": "OH", "length_ang": 1.7, "bond_order": 0.68, "charge": -0.87, "hydrogen_bonds_accepted": 1, "angle_from_the_leaving_atom": 121}, {"atoms": "Si2–Si4", "group": "SiH(Si)(Si)", "length_ang": 2.468, "bond_order": 0.74, "charge": -0.1, "angle_from_the_leaving_atom": 99}, {"atoms": "Si2–O16", "group": "OH₂", "length_ang": 1.904, "bond_order": 0.41, "charge": -0.8, "hydrogen_bonds_accepted": 0, "angle_from_the_leaving_atom": 89}], "other_changing_bonds": [{"atoms": "N14–H42", "length_ang": 1.348, "bond_order": 0.39}, {"atoms": "O16–H42", "length_ang": 1.167, "bond_order": 0.47}]}, {"point": "intermediate 1", "what": "an adduct", "molecules": "Si₁₀H₁₇O₃⁻ + NH₄⁺ + 3 H₂O", "free_energy_at_25_C_kJ_per_mol": {"ωB97M-V": 33.1, "PBE0-D3(BJ)": 33.2, "r²SCAN-D4": 28.0, "LC-ωPBE-D3(BJ)": 40.6, "ωB97M-V in C-PCM": 33.6}, "energy_without_thermal_terms_by_ωB97M-V_kJ_per_mol": -44.7, "centre": "Si2", "centre's_charge": 1.26, "centre's_neighbours": [{"atoms": "Si2–Si11", "group": "SiH(Si)(Si), which leaves", "length_ang": 2.381, "bond_order": 0.84, "charge": -0.07}, {"atoms": "Si2–O1", "group": "OH", "length_ang": 1.717, "bond_order": 0.66, "charge": -0.87, "hydrogen_bonds_accepted": 1, "angle_from_the_leaving_atom": 117}, {"atoms": "Si2–O3", "group": "OH", "length_ang": 1.712, "bond_order": 0.66, "charge": -0.87, "hydrogen_bonds_accepted": 1, "angle_from_the_leaving_atom": 119}, {"atoms": "Si2–Si4", "group": "SiH(Si)(Si)", "length_ang": 2.492, "bond_order": 0.71, "charge": -0.12, "angle_from_the_leaving_atom": 97}, {"atoms": "Si2–O17", "group": "OH", "length_ang": 1.8, "bond_order": 0.53, "charge": -0.9, "hydrogen_bonds_accepted": 1, "angle_from_the_leaving_atom": 92}]}, {"point": "saddle 2", "what": "Between the two ends of its descents, Si2–Si11 breaks.", "unstable_mode_per_cm": "110i", "that_mode_mostly_changes": ["Si2–Si11"], "free_energy_at_25_C_kJ_per_mol": {"ωB97M-V": 35.5, "PBE0-D3(BJ)": 35.5, "r²SCAN-D4": 28.9, "LC-ωPBE-D3(BJ)": 48.0, "ωB97M-V in C-PCM": 42.1}, "energy_without_thermal_terms_by_ωB97M-V_kJ_per_mol": -41.1, "centre": "Si2", "centre's_charge": 1.34, "centre's_neighbours": [{"atoms": "Si2–Si11", "group": "SiH(Si)(Si), which leaves", "length_ang": 2.686, "bond_order": 0.56, "charge": -0.23}, {"atoms": "Si2–O1", "group": "OH", "length_ang": 1.74, "bond_order": 0.58, "charge": -0.91, "hydrogen_bonds_accepted": 1, "angle_from_the_leaving_atom": 172}, {"atoms": "Si2–O3", "group": "OH", "length_ang": 1.688, "bond_order": 0.71, "charge": -0.9, "hydrogen_bonds_accepted": 0, "angle_from_the_leaving_atom": 81}, {"atoms": "Si2–Si4", "group": "SiH(Si)(Si)", "length_ang": 2.364, "bond_order": 0.85, "charge": -0.06, "angle_from_the_leaving_atom": 93}, {"atoms": "Si2–O16", "group": "OH", "length_ang": 1.721, "bond_order": 0.63, "charge": -0.84, "hydrogen_bonds_accepted": 2, "angle_from_the_leaving_atom": 88}]}, {"point": "intermediate 2", "what": "an intermediate with the bond broken and a new group on the centre", "molecules": "Si₁₀H₁₇O₃⁻ + NH₄⁺ + 3 H₂O", "free_energy_at_25_C_kJ_per_mol": {"ωB97M-V": 3.8, "PBE0-D3(BJ)": 5.7, "r²SCAN-D4": -0.9, "LC-ωPBE-D3(BJ)": 23.9, "ωB97M-V in C-PCM": 7.9}, "energy_without_thermal_terms_by_ωB97M-V_kJ_per_mol": -73.9, "centre": "Si2", "centre's_charge": 1.54, "centre's_neighbours": [{"atoms": "Si2–Si11", "group": "SiH(Si)(Si), which leaves", "length_ang": 4.153, "bond_order": 0, "charge": -0.42}, {"atoms": "Si2–O1", "group": "OH", "length_ang": 1.656, "bond_order": 0.74, "charge": -0.91, "hydrogen_bonds_accepted": 0, "angle_from_the_leaving_atom": 144}, {"atoms": "Si2–O3", "group": "OH", "length_ang": 1.651, "bond_order": 0.76, "charge": -0.91, "hydrogen_bonds_accepted": 1, "angle_from_the_leaving_atom": 98}, {"atoms": "Si2–Si4", "group": "SiH(Si)(Si)", "length_ang": 2.341, "bond_order": 0.9, "charge": -0.07, "angle_from_the_leaving_atom": 77}, {"atoms": "Si2–O16", "group": "OH", "length_ang": 1.651, "bond_order": 0.73, "charge": -0.89, "hydrogen_bonds_accepted": 1, "angle_from_the_leaving_atom": 47}]}, {"point": "saddle 3", "what": "Between the two ends of its descents, H18 moves from O1 to Si11.", "unstable_mode_per_cm": "1126i", "that_mode_mostly_changes": ["O1–H18", "Si11–H18"], "free_energy_at_25_C_kJ_per_mol": {"ωB97M-V": 20.6, "PBE0-D3(BJ)": 15.1, "r²SCAN-D4": 0.6, "LC-ωPBE-D3(BJ)": 32.6, "ωB97M-V in C-PCM": 24.5}, "energy_without_thermal_terms_by_ωB97M-V_kJ_per_mol": -41.1, "centre": "Si2", "centre's_charge": 1.55, "centre's_neighbours": [{"atoms": "Si2–Si11", "group": "SiH(Si)(Si), which leaves", "length_ang": 4.201, "bond_order": 0, "charge": -0.19}, {"atoms": "Si2–O1", "group": "OH", "length_ang": 1.626, "bond_order": 0.8, "charge": -0.96, "hydrogen_bonds_accepted": 2, "angle_from_the_leaving_atom": 38}, {"atoms": "Si2–O3", "group": "OH", "length_ang": 1.668, "bond_order": 0.7, "charge": -0.92, "hydrogen_bonds_accepted": 0, "angle_from_the_leaving_atom": 104}, {"atoms": "Si2–Si4", "group": "SiH(Si)(Si)", "length_ang": 2.348, "bond_order": 0.87, "charge": -0.08, "angle_from_the_leaving_atom": 82}, {"atoms": "Si2–O16", "group": "OH", "length_ang": 1.646, "bond_order": 0.78, "charge": -0.93, "hydrogen_bonds_accepted": 0, "angle_from_the_leaving_atom": 144}], "other_changing_bonds": [{"atoms": "O1–H18", "length_ang": 1.268, "bond_order": 0.36}, {"atoms": "Si11–H18", "length_ang": 1.829, "bond_order": 0.56}]}, {"point": "the products' complex", "molecules": "Si₁₀H₁₇O₃⁻ + NH₄⁺ + 3 H₂O", "free_energy_at_25_C_kJ_per_mol": {"ωB97M-V": -73.0, "PBE0-D3(BJ)": -56.5, "r²SCAN-D4": -77.9, "LC-ωPBE-D3(BJ)": -61.5, "ωB97M-V in C-PCM": -62.4}, "energy_without_thermal_terms_by_ωB97M-V_kJ_per_mol": -133.2, "centre": "Si2", "centre's_charge": 1.56, "centre's_neighbours": [{"atoms": "Si2–Si11", "group": "SiH₂(Si)(Si), which leaves", "length_ang": 4.286, "bond_order": 0, "charge": 0.21}, {"atoms": "Si2–O1", "group": "OH", "length_ang": 1.65, "bond_order": 0.75, "charge": -0.94, "hydrogen_bonds_accepted": 0}, {"atoms": "Si2–O3", "group": "OH", "length_ang": 1.678, "bond_order": 0.69, "charge": -0.93, "hydrogen_bonds_accepted": 0}, {"atoms": "Si2–Si4", "group": "SiH(Si)(Si)", "length_ang": 2.364, "bond_order": 0.84, "charge": -0.1}, {"atoms": "Si2–O16", "group": "O", "length_ang": 1.599, "bond_order": 0.91, "charge": -1.02, "hydrogen_bonds_accepted": 3}], "imaginary_modes_counted_as_real_per_cm": ["11i"]}], "barrier": {"at_25_C_kJ_per_mol": {"ωB97M-V": 46.8, "PBE0-D3(BJ)": 44.9, "r²SCAN-D4": 40.8, "LC-ωPBE-D3(BJ)": 49.8, "ωB97M-V in C-PCM": 53.6}, "range_over_the_methods_kJ_per_mol": 12.8, "that_range_as_percent_of_ωB97M-V's_barrier": 27, "by_ωB97M-V_it_runs": "from the separate reactants to saddle 1", "its_parts_by_ωB97M-V_kJ_per_mol": {"energy_in_a_vacuum": -28.3, "the_continuum": 7.8, "zero_point_energy": 5.6, "thermal_enthalpy": -3.5, "minus_T_times_entropy": 65.1}, "the_same_rise_by_the_structures'_B3LYP-D4_kJ_per_mol": 65.3}, "rates": [{"celsius": 25, "barrier_by_ωB97M-V_kJ_per_mol": 46.8, "log10_of_the_rate_per_second_with_1_mol_per_L_of_etchant": {"ωB97M-V": 4.6, "PBE0-D3(BJ)": 4.9, "r²SCAN-D4": 5.7, "LC-ωPBE-D3(BJ)": 4.1, "ωB97M-V in C-PCM": 3.4}, "log10_of_the_dilute_rate_constant_from_the_separate_reactants_by_ωB97M-V_L_per_mol_s": 4.6}, {"celsius": 80, "barrier_by_ωB97M-V_kJ_per_mol": 59.1, "log10_of_the_rate_per_second_with_1_mol_per_L_of_etchant": {"ωB97M-V": 4.1, "PBE0-D3(BJ)": 4.7, "r²SCAN-D4": 5.6, "LC-ωPBE-D3(BJ)": 3.7, "ωB97M-V in C-PCM": 3.1}}], "net_reaction": {"about": "That bond's reaction with the neutral reagent, between separate molecules in the continuum with no explicit water, each at 1 mol/L but for water, which is pure. Against eight measured equilibria, ωB97M-V's net reactions are 28 kJ/mol (109%) too favourable for the four in which HF replaces a borate's OH, and 6 (47%) off on average for the rest.", "smiles": "O + O[Si]1(O)[SiH]2[SiH2][SiH]3[SiH2][SiH]([SiH2]2)[SiH2][SiH]1[SiH2]3 >> O[Si](O)(O)[SiH]1[SiH2][SiH]2[SiH2][SiH2][SiH2][SiH]([SiH2]2)[SiH2]1", "free_energy_at_25_C_kJ_per_mol": {"ωB97M-V": -79.0, "PBE0-D3(BJ)": -58.4, "r²SCAN-D4": -73.4, "LC-ωPBE-D3(BJ)": -63.9, "ωB97M-V in C-PCM": -79.3}, "energy_without_thermal_terms_by_ωB97M-V_kJ_per_mol": -101.0}, "other_saddles_or_held_points": {"about": "These are the structures' own B3LYP-D4 energies, with no thermal terms, above the reactants' complex. None is on the paths above.", "list": [{"between": ["intermediate 1", "an adduct"], "is_a_saddle": true, "energy_kJ_per_mol": 69.1, "changing_bonds_ang": ["Si–O 1.88", "N–H 1.36", "O–H 1.15"]}, {"between": ["the reactants' complex", "an adduct"], "is_a_saddle": true, "energy_kJ_per_mol": 73.2, "changing_bonds_ang": ["Si–O 2.18"]}, {"between": ["the reactants' complex", "intermediate 2"], "is_a_saddle": true, "energy_kJ_per_mol": 74.9, "changing_bonds_ang": ["Si–Si 2.49", "Si–O 1.96", "N–H 1.41", "O–H 1.12"]}]}, "starts_in_the_search": 10137, "series": ["A bond on an edge of a ten-atom cage cut from silicon and capped with H, as on a (100) face, in which what changes is the centre's groups", "Si–Si bonds of a centre with OH in cages cut from silicon, in which what changes is the site", "M(OH)₂–M′ in a ten-atom cage, as on a (100) face, in which what changes is the elements", "Si(OH)₂–Si on an edge of a ten-atom cage cut from silicon and capped with H, as on a (100) face with each etchant"], "structures_ang": {"the separate cluster": ["O 3.555 0.359 -0.351", "Si 2.045 0.842 -0.855", "O 2.138 2.064 -1.981", "Si 0.986 1.760 1.022", "Si -1.147 2.486 0.368", "Si -2.376 0.683 -0.498", "Si -2.572 -0.973 1.155", "Si -0.442 -1.725 1.794", "Si 0.789 0.082 2.650", "Si 0.649 -2.627 -0.079", "Si 0.848 -0.983 -1.741", "Si -1.282 -0.225 -2.367", "H 4.084 -0.214 -0.927", "H 2.368 1.843 -2.897", "H 1.786 2.905 1.550", "H -1.023 3.558 -0.659", "H -1.868 3.056 1.539", "H -3.735 1.155 -0.897", "H -3.371 -2.116 0.630", "H -3.288 -0.421 2.339", "H -0.577 -2.775 2.846", "H 0.098 0.624 3.853", "H 2.142 -0.377 3.068", "H -0.129 -3.788 -0.594", "H 2.000 -3.118 0.308", "H 1.570 -1.532 -2.928", "H -2.090 -1.351 -2.914", "H -1.156 0.807 -3.433"], "the reactants' complex": ["O -0.751 1.769 2.107", "Si -0.520 0.889 0.707", "O -1.289 1.517 -0.563", "Si 1.821 0.861 0.400", "Si 2.339 -0.523 -1.423", "Si 1.605 -2.715 -1.011", "Si 2.661 -3.522 0.925", "Si 2.112 -2.160 2.756", "Si 2.877 0.016 2.316", "Si -0.218 -2.159 3.051", "Si -1.264 -1.324 1.124", "Si -0.715 -2.750 -0.655", "O -3.871 1.902 -0.120", "N -1.330 0.628 -3.087", "O 0.623 2.525 -3.965", "O -3.443 2.038 2.579", "O -0.186 3.687 -1.636", "H -1.697 1.902 2.370", "H -2.903 1.740 -0.340", "H 2.336 2.237 0.121", "H 3.809 -0.544 -1.669", "H 1.692 -0.003 -2.660", "H 1.955 -3.589 -2.170", "H 2.229 -4.925 1.185", "H 4.139 -3.536 0.731", "H 2.779 -2.688 3.984", "H 4.357 -0.016 2.144", "H 2.586 0.895 3.484", "H -0.665 -3.549 3.353", "H -0.564 -1.318 4.232", "H -2.746 -1.357 1.326", "H -1.144 -4.151 -0.377", "H -1.412 -2.316 -1.900", "H -1.340 0.900 -2.050", "H -4.327 1.084 -0.367", "H -2.255 0.774 -3.502", "H -1.069 -0.357 -3.196", "H -0.628 1.233 -3.566", "H 1.482 2.100 -3.826", "H 0.436 3.008 -3.119", "H -3.704 2.913 2.903", "H -3.716 2.020 1.626", "H 0.522 3.973 -1.039", "H -0.604 2.894 -1.185"], "saddle 1": ["O -2.753 0.103 0.953", "Si -1.236 0.766 0.615", "O -0.671 2.133 1.453", "Si -0.358 -0.692 2.401", "Si -1.099 -2.910 2.161", "Si -0.312 -3.765 0.123", "Si 2.025 -3.915 0.273", "Si 2.915 -1.798 0.756", "Si 1.957 -0.940 2.714", "Si 2.323 -0.357 -0.992", "Si -0.005 -0.132 -1.213", "Si -0.848 -2.290 -1.621", "O 2.004 3.760 -1.007", "N -3.415 0.905 -2.492", "O 1.958 2.886 1.577", "O -2.122 1.937 -0.597", "O -0.624 3.880 -1.697", "H -3.509 0.516 0.508", "H -1.553 2.649 -1.001", "H -0.877 -0.263 3.746", "H -0.625 -3.816 3.251", "H -2.590 -2.988 2.172", "H -0.877 -5.118 -0.164", "H 2.602 -4.424 -1.005", "H 2.401 -4.884 1.342", "H 4.402 -1.887 0.860", "H 2.626 0.363 3.012", "H 2.283 -1.840 3.861", "H 2.856 -0.895 -2.279", "H 2.968 0.970 -0.787", "H -0.212 0.630 -2.485", "H -2.331 -2.225 -1.785", "H -0.301 -2.830 -2.900", "H 2.464 3.106 -1.555", "H 2.062 3.405 -0.084", "H -3.614 -0.083 -2.312", "H -2.883 0.954 -3.365", "H -4.309 1.377 -2.649", "H 1.045 2.514 1.605", "H 2.539 2.152 1.825", "H -0.991 2.986 1.117", "H -2.724 1.462 -1.476", "H -0.925 4.757 -1.416", "H 0.335 3.841 -1.443"], "intermediate 1": ["O -0.368 1.915 0.633", "Si 0.435 0.952 -0.540", "O 2.062 0.437 -0.399", "Si -0.105 -0.992 0.922", "Si -2.365 -1.295 1.475", "Si -3.577 -1.695 -0.490", "Si -2.821 -3.683 -1.482", "Si -0.513 -3.547 -1.890", "Si 0.591 -3.087 0.125", "Si -0.119 -1.755 -3.349", "Si -0.847 0.281 -2.431", "Si -3.140 0.073 -1.964", "O 2.609 3.937 0.210", "N 2.683 2.514 2.661", "O -0.036 1.964 3.335", "O 3.561 -0.067 1.816", "O 1.057 2.411 -1.391", "H -0.334 2.865 0.434", "H 2.677 0.984 -0.916", "H 0.583 -0.877 2.255", "H -2.603 -2.422 2.427", "H -2.929 -0.075 2.127", "H -5.046 -1.797 -0.233", "H -3.555 -3.930 -2.757", "H -3.106 -4.839 -0.583", "H -0.043 -4.822 -2.510", "H 0.329 -4.207 1.079", "H 2.062 -3.100 -0.135", "H -0.816 -2.004 -4.645", "H 1.340 -1.680 -3.657", "H -0.766 1.276 -3.552", "H -3.652 1.345 -1.374", "H -3.896 -0.140 -3.234", "H 2.204 4.815 0.278", "H 2.019 3.425 -0.409", "H 1.712 2.392 3.021", "H 3.259 2.986 3.364", "H 2.658 3.083 1.783", "H -0.248 1.905 2.370", "H -0.571 2.700 3.667", "H 3.080 1.573 2.449", "H 3.157 -0.770 2.345", "H 0.388 2.937 -1.853", "H 2.986 0.013 1.014"], "saddle 2": ["O 1.857 -1.777 0.600", "Si 0.718 -0.479 0.811", "O 1.600 0.148 2.107", "Si 0.940 0.333 -1.398", "Si -1.074 0.503 -2.599", "Si -2.450 2.259 -1.882", "Si -1.243 4.263 -2.068", "Si 0.663 4.169 -0.701", "Si 2.022 2.418 -1.462", "Si 0.018 3.670 1.495", "Si -0.934 1.519 1.514", "Si -2.965 1.850 0.366", "O -1.272 -3.329 -0.927", "N -0.041 -3.986 2.452", "O 1.401 -3.579 -1.486", "O -0.579 -1.569 1.115", "O 2.677 -3.321 2.617", "H 1.711 -2.382 -0.161", "H 2.424 -0.340 2.269", "H 1.802 -0.567 -2.235", "H -1.831 -0.781 -2.505", "H -0.740 0.688 -4.043", "H -3.664 2.328 -2.751", "H -2.103 5.411 -1.659", "H -0.850 4.499 -3.488", "H 1.405 5.462 -0.798", "H 2.454 2.698 -2.863", "H 3.266 2.360 -0.639", "H 1.242 3.723 2.351", "H -0.874 4.763 1.992", "H -1.386 1.365 2.952", "H -3.831 2.957 0.878", "H -3.814 0.620 0.408", "H -1.091 -2.677 -0.212", "H -1.745 -2.824 -1.606", "H -0.248 -4.791 1.852", "H 2.467 -2.725 1.843", "H -0.535 -4.094 3.344", "H 1.606 -3.128 -2.319", "H 0.416 -3.537 -1.409", "H -1.417 -1.152 1.363", "H -0.342 -3.105 1.977", "H 3.344 -3.944 2.291", "H 0.992 -3.919 2.615"], "intermediate 2": ["O -2.801 1.947 2.034", "Si -1.619 1.408 1.008", "O -0.879 2.687 0.270", "Si -2.471 -0.004 -0.653", "Si -2.830 -2.166 0.220", "Si -1.323 -3.845 -0.436", "Si -0.959 -3.643 -2.743", "Si 0.183 -1.632 -3.134", "Si -1.300 0.129 -2.692", "Si 2.061 -1.460 -1.739", "Si 1.408 -1.392 0.519", "Si 0.720 -3.632 0.705", "O 1.241 2.325 3.259", "N 1.784 2.412 -0.765", "O 0.209 4.490 1.917", "O -0.592 0.660 2.062", "O 3.232 1.581 1.496", "H -3.521 2.474 1.657", "H -0.550 3.424 0.862", "H -3.832 0.552 -0.937", "H -4.201 -2.579 -0.203", "H -2.863 -2.061 1.707", "H -1.997 -5.152 -0.162", "H -2.246 -3.674 -3.496", "H -0.142 -4.793 -3.228", "H 0.547 -1.543 -4.582", "H -0.581 1.434 -2.743", "H -2.329 0.169 -3.773", "H 3.018 -2.534 -2.161", "H 2.733 -0.184 -2.155", "H 2.802 -1.494 1.132", "H 1.613 -4.722 0.189", "H 0.440 -4.015 2.126", "H 2.592 1.829 2.206", "H 1.317 2.233 4.221", "H 1.901 1.755 -1.543", "H 0.781 2.455 -0.488", "H 2.094 3.342 -1.064", "H 0.615 3.829 2.529", "H -0.422 4.987 2.459", "H 0.547 1.683 2.973", "H 0.046 0.017 1.607", "H 2.359 2.093 0.056", "H 3.214 0.609 1.483"], "saddle 3": ["O -0.554 1.296 0.736", "Si -1.485 0.186 1.474", "O -1.390 0.332 3.133", "Si -0.982 -2.017 0.837", "Si 0.713 -2.987 2.152", "Si 2.893 -2.859 1.293", "Si 2.845 -3.633 -0.920", "Si 1.598 -2.127 -2.216", "Si -0.633 -2.198 -1.484", "Si 2.579 0.002 -2.063", "Si 2.443 0.833 0.135", "Si 3.758 -0.679 1.371", "O -1.230 3.890 1.059", "N -1.067 1.966 -1.917", "O -3.789 2.691 -1.980", "O -3.074 0.421 1.116", "O -3.774 3.036 0.740", "H 0.685 1.079 0.578", "H -0.514 0.232 3.537", "H -2.210 -2.819 1.132", "H 0.666 -2.376 3.512", "H 0.379 -4.431 2.321", "H 3.739 -3.778 2.115", "H 2.249 -4.999 -0.978", "H 4.233 -3.733 -1.455", "H 1.596 -2.596 -3.636", "H -1.204 -3.501 -1.934", "H -1.422 -1.130 -2.166", "H 1.841 0.894 -3.011", "H 3.958 -0.130 -2.630", "H 3.306 2.076 0.092", "H 3.824 -0.286 2.812", "H 5.180 -0.768 0.915", "H -3.393 1.354 1.020", "H -0.982 4.199 1.943", "H -0.483 2.769 -2.170", "H -2.079 2.222 -2.007", "H -0.865 1.684 -0.924", "H -3.907 2.839 -1.010", "H -4.439 3.484 1.285", "H -4.364 1.939 -2.191", "H -0.851 1.188 -2.548", "H -2.905 3.481 0.928", "H -0.890 2.957 1.002"], "the products' complex": ["O -0.009 0.685 2.256", "Si -1.404 0.179 1.536", "O -2.587 0.046 2.718", "Si -0.934 -2.027 0.829", "Si 1.000 -2.764 1.937", "Si 2.986 -2.079 0.891", "Si 3.011 -3.121 -1.212", "Si 1.296 -2.213 -2.532", "Si -0.783 -2.504 -1.471", "Si 1.875 0.016 -2.974", "Si 1.905 1.236 -0.975", "Si 3.308 0.234 0.618", "O -1.218 3.699 0.243", "N -4.537 1.820 0.492", "O -2.015 1.199 -2.242", "O -2.001 1.172 0.434", "O 0.674 3.319 2.155", "H 0.517 1.286 -0.471", "H -2.362 -0.463 3.511", "H -2.050 -2.908 1.297", "H 0.974 -2.303 3.354", "H 1.049 -4.255 1.967", "H 4.135 -2.591 1.697", "H 2.814 -4.588 -1.041", "H 4.320 -2.915 -1.893", "H 1.227 -2.951 -3.829", "H -1.106 -3.954 -1.622", "H -1.835 -1.765 -2.228", "H 0.924 0.629 -3.942", "H 3.227 0.025 -3.600", "H 2.360 2.635 -1.217", "H 3.196 0.939 1.925", "H 4.713 0.406 0.147", "H -0.854 3.807 -0.648", "H -1.506 2.740 0.290", "H -4.816 2.192 -0.423", "H -4.702 2.539 1.204", "H -3.482 1.537 0.479", "H -2.104 0.290 -2.562", "H 0.065 3.572 1.414", "H -1.973 1.116 -1.251", "H -5.119 1.003 0.707", "H 0.252 1.641 2.225", "H 1.570 3.440 1.805"]}, "run_times": ["search by a learned potential (OrbMol-v2) plus a model of solvation (44 atoms): 1,304 s on 32 vCPUs (AMD EPYC).", "convergence of saddles, with the descents to their ends, by B3LYP-D4 in C-PCM water, in PySCF, 7 runs (44 atoms): 1,308 to 4,289 s each on 32 vCPUs (AMD EPYC, Intel Xeon).", "relaxation of the lowest candidates by B3LYP-D4 in C-PCM water, in PySCF, 4 runs (44 atoms): 1,521 to 1,962 s each on 32 vCPUs (AMD EPYC).", "vibrations by B3LYP-D4 in C-PCM water, in PySCF, 23 runs (28 to 44 atoms): 949 to 2,316 s each on 32 vCPUs (AMD EPYC, Intel Xeon).", "def2-TZVPD single points in PySCF, in four functionals in SMD water, and in ωB97M-V also in C-PCM and a vacuum, 10 runs (44 atoms): 1,154 to 2,192 s each on 16 vCPUs (AMD EPYC, Intel Xeon).", "search by a learned potential (OrbMol-v2) plus a model of solvation, 3 runs (16 to 31 atoms): 92 to 433 s each on 16 vCPUs (AMD EPYC, Intel Xeon).", "relaxation of the lowest candidates by B3LYP-D4 in C-PCM water, in PySCF, 2 runs (28 to 31 atoms): 405 to 1,045 s each on 16 vCPUs (AMD EPYC, Intel Xeon).", "relaxation of the lowest candidates by B3LYP-D4 in C-PCM water, in PySCF, 2 runs (3 to 16 atoms): 17 to 155 s each on 4 vCPUs (AMD EPYC).", "vibrations by B3LYP-D4 in C-PCM water, in PySCF, 2 runs (3 to 16 atoms): 7 to 267 s each on 4 vCPUs (AMD EPYC).", "search by a learned potential (OrbMol-v2) plus a model of solvation (3 atoms): 10 s on 4 vCPUs (AMD EPYC).", "def2-TZVPD single points in PySCF, in four functionals in SMD water, and in ωB97M-V also in C-PCM and a vacuum, 2 runs (28 to 31 atoms): 810 to 1,056 s each on 8 vCPUs (Intel Xeon).", "def2-TZVPD single points in PySCF, in four functionals in SMD water, and in ωB97M-V also in C-PCM and a vacuum, 2 runs (3 to 16 atoms): 18 to 152 s each on 4 vCPUs (AMD EPYC)."]}